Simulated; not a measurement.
{"formula": "Rb2Te2", "space_group": "P-62m", "property": "electric field gradients and quadrupole couplings", "method": {"name": "r²SCAN+rVV10", "program": "dft", "known_error": "In our tests on 74 crystals, 83 quadrupole couplings of various elements lay typically 10% from the measured ones, and within 25% four times in five, though small ones can be far off."}, "notes": ["The gradients are for atoms at rest. Vzz is the tensor's principal value of largest size. A coupling is the size of eQVzz/h, for the isotope's tabulated quadrupole moment Q (Stone, IAEA, INDC(NDS)-0833, 2021). A site's number counts its element's sites in the structure's order.", "Spin–orbit coupling is left out, which can move the gradients at and beside Te. In our tests it moved some heavy elements' by next to nothing, and Bi's in Bi₂Se₃ by over half.", "The remaining notes are on the crystal's structure and ground state.", "A real form can lie above another if it is made at high pressure or temperature. DFT can also misrank two forms, as r²SCAN puts rutile above anatase, and hcp Co above bcc.", "Without spin–orbit coupling, a narrow gap in r²SCAN+rVV10 of a compound of Sb, Te, Hg or Tl can be too wide as well as too narrow.", "With spin–orbit coupling a gap in r²SCAN+rVV10 is usually too narrow, so it needn't be nearer the real one than the gap without."], "caution": "The crystal's structure or ground state is in some doubt; see the notes after the results.", "values": {"sites": {"Rb1": {"Vzz_1e21_V_per_m2": 0.43, "asymmetry": 0.35, "Vzz_axis": "along c", "isotope": "87Rb", "quadrupole_coupling_size_MHz": 1.38, "highest_NQR_line_MHz": 0.703}, "Rb2": {"Vzz_1e21_V_per_m2": -0.158, "asymmetry": 0.53, "Vzz_axis": "at right angles to c", "isotope": "87Rb", "quadrupole_coupling_size_MHz": 0.51, "highest_NQR_line_MHz": 0.267}, "Te1": {"Vzz_1e21_V_per_m2": 86.5, "asymmetry": 0.0}, "Te2": {"Vzz_1e21_V_per_m2": 87.2, "asymmetry": 0.0}}}, "structure": {"cell": {"a": 9.911, "c": 6.579}, "sites": [["Rb", "3f", 0.3192, 0, 0], ["Rb", "3g", 0.6531, 0, 0.5], ["Te", "2e", 0, 0, 0.2876], ["Te", "4h", "1/3", "2/3", 0.2135]], "relaxed_in": "r²SCAN+rVV10", "starting_structure": "a calculated one from the Materials Project"}, "ground_state": {"method": "r²SCAN+rVV10", "program": "dft", "energy_above_hull_meV_per_atom": 31, "magnetic_order": "none"}, "notes_on_the_results": {"notes": ["The remaining notes are on the crystal's structure and ground state.", "The crystal lies 31 meV per atom above another structure of this formula, one from the Materials Project in space group Pbam."]}, "run_times": {"this_property": ["r²SCAN+rVV10 single point with electric field gradients (12 atoms, 96 k-points): 46 s on 4 vCPUs (AMD EPYC)."]}}